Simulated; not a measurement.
{"formula": "Li2TaO3", "space_group": "Immm", "property": "Bader charges", "method": {"name": "r²SCAN, with Bader's analysis of the density", "program": "our DFT code", "known_error": "In our tests on over 100 crystals, our DFT code's and VASP's mean charges of an element differed by 0.01 e in the median, and by about 0.3 e at most, in perchlorates, where our DFT code's match a calculation with all the electrons."}, "notes": ["Sites are numbered by element in the order of the structure's list, and are given only where an element's atoms differ by 0.05 e or more.", "A Bader charge is not an oxidation state: in a salt it's usually smaller, and in an alloy it also counts how the atoms share the space.", "Our own script averages the atoms' charges, and gives any maximum of the density on a bond between two like atoms of a non-metal or metalloid to those atoms.", "Electrons between the atoms, as in an electride, count as an atom's unless the density has a maximum there.", "The values leave out spin–orbit coupling."], "values": {"mean_charges_e": {"Li": 0.9, "Ta": 2.51, "O": -1.43}, "charges_of_unlike_sites_e": {"O1": -1.38, "O2": -1.46}, "mean_basin_volumes_Å3": {"Li": 2.8, "Ta": 10.1, "O": 13.0}}, "structure": {"cell": {"a": 2.863, "b": 3.998, "c": 9.543}, "sites": [["Li", "4i", 0, 0, 0.3101], ["Ta", "2a", 0, 0, 0], ["O", "2d", 0.5, 0, 0.5], ["O", "4j", 0.5, 0, 0.1607]], "relaxed_in": "r²SCAN", "starting_structure": "a calculated one from the Alexandria database"}, "ground_state": {"method": "r²SCAN", "program": "our DFT code", "energy_above_hull_meV_per_atom": 100, "magnetic_order": "none"}, "run_times": {"this_property": ["Our DFT code, r²SCAN single point with Bader charges (6 atoms, 2,000 k-points): 12 s on 4 vCPUs (AMD EPYC)."]}}